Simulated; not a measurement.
{"formula": "CuMg14ZnO16", "space_group": "Pmmm", "property": "Bader charges", "method": {"name": "r²SCAN+U (U = 3 eV on Cu), with Bader's analysis of the density", "program": "our DFT code", "known_error": "In our tests on over 100 crystals, our DFT code's and VASP's mean charges of an element differed by 0.01 e in the median, and by about 0.3 e at most, in perchlorates, where our DFT code's match a calculation with all the electrons."}, "notes": ["Sites are numbered by element in the order of the structure's list, and are given only where an element's atoms differ by 0.05 e or more.", "A Bader charge is not an oxidation state: in a salt it's usually smaller, and in an alloy it also counts how the atoms share the space.", "Our own script averages the atoms' charges, and gives any maximum of the density on a bond between two like atoms of a non-metal or metalloid to those atoms.", "The remaining notes are on the crystal's structure and ground state.", "In our tests on ten oxides and oxychlorides of divalent Cu, the gap in r²SCAN with a U missed measured ones by 0.4 eV on average, and was from 1.0 too narrow to 0.4 too wide.", "r²SCAN+U can choose the wrong magnetic order, or give one to a crystal that really has none.", "With a U, an order of the d orbitals can distort a crystal far more than it really does."], "structure": {"cell": {"a": 4.206, "b": 8.353, "c": 8.501}, "sites": [["Cu", "1a", 0, 0, 0], ["Mg", "1c", 0, 0, 0.5], ["Mg", "1e", 0, 0.5, 0], ["Mg", "2o", 0.5, 0.2475, 0], ["Mg", "2p", 0.5, 0.25, 0.5], ["Mg", "2s", 0.5, 0, 0.2511], ["Mg", "2t", 0.5, 0.5, 0.2497], ["Mg", "4u", 0, 0.2479, 0.2511], ["Zn", "1g", 0, 0.5, 0.5], ["O", "1b", 0.5, 0, 0], ["O", "1d", 0.5, 0, 0.5], ["O", "1f", 0.5, 0.5, 0], ["O", "1h", 0.5, 0.5, 0.5], ["O", "2m", 0, 0.2435, 0], ["O", "2n", 0, 0.2503, 0.5], ["O", "2q", 0, 0, 0.2604], ["O", "2r", 0, 0.5, 0.2434], ["O", "4v", 0.5, 0.2502, 0.2495]], "relaxed_in": "r²SCAN+U (U = 3 eV on Cu)", "starting_structure": "a calculated one from the Alexandria database"}, "values": {"mean_charges_e": {"Cu": 1.16, "Mg": 1.74, "Zn": 1.3, "O": -1.68}, "charges_of_unlike_sites_e": {"O1": -1.55, "O2": -1.74, "O3": -1.74, "O4": -1.6, "O5": -1.62, "O6": -1.66, "O7": -1.68, "O8": -1.68, "O9": -1.74}, "mean_basin_volumes_Å3": {"Cu": 8.7, "Mg": 4.5, "Zn": 8.5, "O": 13.7}}, "ground_state": {"method": "r²SCAN+U", "program": "our DFT code", "energy_above_hull_meV_per_atom": 18, "magnetic_order": "antiferromagnetic"}, "notes_on_the_results": {"notes": ["The remaining notes are on the crystal's structure and ground state.", "The crystal's relaxation began in space group P4/mmm with 32 atoms in the primitive cell, and didn't keep that symmetry."]}, "run_times": {"this_property": ["Our DFT code, r²SCAN+U single point with Bader charges (64 atoms, 96 k-points, spin-polarised): 97 s on 16 vCPUs (AMD EPYC)."]}}